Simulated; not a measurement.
{"formula": "CaHg2", "space_group": "P6/mmm", "property": "electric field gradients and quadrupole couplings", "method": {"name": "r²SCAN", "program": "dft", "known_error": "These runs use's own PAW data, which differ from the ground state's."}, "notes": ["The gradients are for atoms at rest. Vzz is the tensor's principal value of largest size. A coupling is the size of eQVzz/h, for the isotope's tabulated quadrupole moment Q (Stone, IAEA, INDC(NDS)-0833, 2021).", "Spin–orbit coupling is left out, which can move the gradients at and beside Hg. In our tests it moved some heavy elements' by next to nothing, and Bi's in Bi₂Se₃ by over half.", "We haven't compared a gradient at Hg with measurement, so the known error doesn't cover it."], "caution": "Some of these results are doubtful; see the notes after them.", "values": {"sites": {"Ca": {"Vzz_1e21_V_per_m2": -0.05, "asymmetry": 0.0, "isotope": "43Ca", "quadrupole_coupling_size_MHz": 0.048, "highest_NQR_line_MHz": 0.01}, "Hg": {"Vzz_1e21_V_per_m2": 38.5, "asymmetry": 0.0, "Vzz_axis": "along c", "isotope": "201Hg", "quadrupole_coupling_size_MHz": 361, "highest_NQR_line_MHz": 180}}}, "structure": {"cell": {"a": 4.94, "c": 3.576}, "sites": [["Ca", "1a", 0, 0, 0], ["Hg", "2d", "1/3", "2/3", 0.5]], "relaxed_in": "r²SCAN", "starting_structure": "a calculated one from the Materials Project"}, "ground_state": {"method": "r²SCAN", "program": "dft", "energy_above_hull_meV_per_atom": 0, "magnetic_order": "none"}, "notes_on_the_results": {"notes": ["At Ca, a coarser mesh of k-points may change the gradient by up to a quarter, or by 0.04 × 10²¹ V/m² where it is small."]}, "run_times": {"this_property": ["r²SCAN single point with electric field gradients (3 atoms, 16,399 k-points): 72 s on 4 vCPUs (Intel Xeon).", "r²SCAN single point with electric field gradients on a coarser k-mesh as a check (3 atoms, 6,647 k-points): 28 s on 4 vCPUs (Intel Xeon).", "Together these used 6.7 vCPU-minutes."]}}